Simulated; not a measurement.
{"step": "MoI* + H* → Mo* + HI*", "face": "Mo(111)", "about": "Part of a network of reactions for the thermal atomic layer deposition of Mo on itself. The slab was cut from the crystal at rev-vdW-DF2's lattice (a = 3.149 Å), and is 9.7 Å thick, with its lowest 50% of atoms held. In rev-vdW-DF2 its surface energy is 8% above that of the lowest face that was tried, (110). In rev-vdW-DF2's tests of this slab with Cl, CO and an adatom, a finer k-mesh than the energies' moved an energy of adsorption by up to 0.03 eV (1.5%), a wider cell (where the site was the same) by 0.010 eV (0.6%), and more held layers by 0.06 eV (3.7%), where the percentages are of those energies' mean size.", "method": "Plane-wave PAW DFT in our DFT code. rev-vdW-DF2 made the structures and vibrations, from starts that learned potentials proposed, and r²SCAN+rVV10, optB88-vdW and RPBE are single points on those structures. optB88-vdW is close kin to rev-vdW-DF2, so their agreement shows little, and RPBE has no dispersion, so it binds large fragments too weakly. A star marks what is adsorbed. Each fragment is alone in its cell on a clean face, where a film that grows is crowded and rough. Energies are electronic, with no zero-point energy unless they say so. The slab is Mo84, with its lowest 42 atoms held, in a cell of 1.20 nm² by 27.5 Å, with a dipole correction. Its k-mesh is 2×2 shifted for structures and 3×3 shifted for energies, which are extrapolated from a Gaussian smearing of 0.2 eV. Each energy had a search for lower electronic states. rev-vdW-DF2's also tested for a magnet, and the other methods have spin only where it found one. Wavenumbers are with the slab held still, so by the reduced mass the stretch of a bond to one of its atoms is too low, by up to about half where that atom is much the lighter. Reactants and products are each at their lowest found, and apart, from runs that aren't among those timed here. Atoms count as bonded within 1.22 times the sum of their covalent radii plus 0.1 Å, and hollows of different stacking aren't told apart.", "search": "The learned potential PET-MAD began 36 scans and 80 guesses with the bonds half made, and refined the lowest, which it also tried at 24 other places. Another learned potential climbed from 32 copies of the lowest tops. DFT tried 2 of the lowest paths, and a lower one may exist. Moves between sites and conformers are taken to be faster than the step. One calculator jumped between all these structures, which is the likely cause of any warning on its trajectory's energy.", "known_errors": ["Against 15 barriers of small molecules on Ru, Rh, Ir and NiAl, derived from measurements (three are those of functionals that match molecular beams, one of them RPBE), the mean absolute error was 0.41 eV (46% of the mean size) in rev-vdW-DF2, 0.50 (55%) in r²SCAN+rVV10, 0.35 (39%) in optB88-vdW and 0.16 (18%) in RPBE. On average rev-vdW-DF2 put the 7 from the gas 0.56 eV (77%) too low, the 5 splittings on the surface 0.29 eV (31%) too low and the 3 recombinations 0.28 eV (22%) too high. In rev-vdW-DF2, 29 differences between them of over 0.2 eV (0.87 on average) were 58% off, and 86% had the right sign. So rev-vdW-DF2 missed our pass mark (0.2 eV and 25%, with differences under 50% off and 85% right in sign). RPBE met it. Trends between faces are barely tested. No measured case had a halogen, a precursor or a large ligand, or was on Mo or a silicide.", "In all 26 whole reactions that were checked against tabulated enthalpies (of metal halides, carbonyls and RuO₄), all four methods put the way from the gaseous precursor to the film too far uphill, by a mean 1.6 to 1.9 eV a molecule (47% to 57% of the mean size). Their spread doesn't show this error, and how it's shared among the steps is unknown.", "A random 162 steps were searched again on PET-MAD alone, about three times as hard and from another seed. In rev-vdW-DF2 its top was over 0.1 eV lower (about 14% of a typical barrier) in 24, and that much higher in 11. Only 10 of the lower ones were converged saddles that lead to the products, and those were at most 0.5 eV lower.", "As a test of the program alone, VASP made r²SCAN+rVV10 single points on the same structures for 1099 steps of smaller fragments without spin. Its barriers differed from our DFT code's by a mean 0.004 eV (0.6% of their mean size), and by at most 0.03."], "outcome": "The top is a saddle that was converged on DFT's forces, with a negative curvature along its mode. DFT relaxations from its two sides gave the structures before and after it. Those could stop at 0.05 eV/Å, so either may be a shelf and no true minimum.", "top_above_the_reactants_eV": {"rev-vdW-DF2": 2.44, "r²SCAN+rVV10": 2.73, "optB88-vdW": 2.48, "RPBE": 2.51, "range": "0.29 eV, 11% of their mean size (0.29 eV without RPBE)"}, "reaction_energy_eV": {"rev-vdW-DF2": 2.32, "r²SCAN+rVV10": 2.57, "optB88-vdW": 2.34, "RPBE": 2.32, "range": "0.25 eV, 10% of their mean size (0.25 eV without RPBE)", "signs": "agree"}, "rates": {"about": "By transition-state theory, at kT/h over the highest in free energy of the top and the two sides, with no tunnelling, diffusion or count of equivalent paths. Where two fragments meet, a constant is per site, and is to be multiplied by both coverages. The adsorbate's atoms vibrate harmonically on a rigid slab, with imaginary modes and those under 50 cm⁻¹ raised to that, which understates the entropy of what is loosely bound.", "°C": [200, 300, 400], "forward": {"rev-vdW-DF2_zero_point_change_to_the_top_eV": -0.06, "rev-vdW-DF2_prefactor_over_the_top_at_300_°C_per_s": "9.0e+12", "log10_rate_constant_per_s": {"rev-vdW-DF2": [-12.4, -7.9, -4.8], "r²SCAN+rVV10": [-15.5, -10.5, -7.0], "optB88-vdW": [-12.9, -8.3, -5.1], "RPBE": [-13.1, -8.5, -5.3], "range": [3.1, 2.6, 2.2], "range_without_RPBE": [3.1, 2.6, 2.2]}}, "backward": {"rev-vdW-DF2_zero_point_change_to_the_top_eV": -0.04, "rev-vdW-DF2_prefactor_over_the_top_at_300_°C_per_s": "6.1e+12", "log10_rate_constant_per_s": {"rev-vdW-DF2": [11.8, 12.0, 12.2], "r²SCAN+rVV10": [11.5, 11.8, 11.9], "optB88-vdW": [11.7, 11.9, 12.1], "RPBE": [11.2, 11.5, 11.7], "range": [0.6, 0.5, 0.5], "range_without_RPBE": [0.3, 0.2, 0.3]}}}, "in_rev-vdW-DF2": {"apart": {"MoI*": "Mo to 7 Mo; I to 3 Mo", "H*": "H to 2 Mo", "Mo*": "Mo to 7 Mo", "HI*": "I to 3 Mo"}, "along_the_path": {"before": {"eV_against_the_top_on_the_structures_mesh": -2.46, "parting_Mo1–I2_Å": 3.31, "forming_I2–H3_Å": 3.46, "bonded": "Mo to 7 Mo; I to 3 Mo; H to 1 Mo"}, "top": {"eV_against_the_top_on_the_structures_mesh": 0.0, "parting_Mo1–I2_Å": 3.8, "forming_I2–H3_Å": 1.79, "bonded": "Mo to 7 Mo; I to 3 Mo"}, "after": {"eV_against_the_top_on_the_structures_mesh": -0.03, "parting_Mo1–I2_Å": 4.06, "forming_I2–H3_Å": 1.76, "bonded": "Mo to 7 Mo; I to 3 Mo"}}, "at_the_top": {"bonds_to_the_slab_Å": {"Mo1–Mo(s)": [2.42, 2.61, 2.67, 2.75, 2.99, 3.03, 3.05], "I2–Mo(s)": [2.89, 2.95, 2.98]}, "own_bonds_Å": {"I2–H3": 1.79}, "bader_charge_e": -0.35, "bader_charges_e": {"Mo1": -0.14, "I2": -0.05, "H3": -0.15}, "work_function_eV": {"clean": 4.27, "with_it": 4.1}, "d_band_centre_of_the_bonded_atoms_when_clean_eV": -0.16, "largest_move_of_a_slab_atom_Å": 0.12, "wavenumbers_cm-1": "308i 47 69 85 117 125 204 341 1183", "structure_Å": "Mo1 0.00 0.00 0.86; I2 -3.59 -0.71 1.88; H3 -2.43 0.25 2.85; Mo(s) -0.05 -0.03 -1.56; Mo(s) -2.60 0.48 -0.66; Mo(s) 1.65 1.95 -0.69; Mo(s) 0.80 -2.49 -0.68; Mo(s) -1.72 -1.99 0.07; Mo(s) -0.86 2.40 0.07; Mo(s) 2.44 -0.48 0.08; Mo(s) -5.14 0.99 0.04"}}, "run_times": ["a search for a fragment's poses with the learned potential PET-MAD (86 atoms): 215 s on 16 vCPUs (Intel Xeon).", "a search for a step's saddles with the learned potential PET-MAD (87 atoms): 1,814 s on 16 vCPUs (AMD EPYC).", "rev-vdW-DF2 search for a saddle and its ends in our DFT code, with the learned potential PET-MAD choosing the steps, 2 runs (87 atoms): 661 to 1,378 s each on 16 vCPUs (AMD EPYC, Intel Xeon).", "rev-vdW-DF2 relaxation of a slab in our DFT code (84 atoms): 71 s on 16 vCPUs (Intel Xeon).", "rev-vdW-DF2 single point on a slab in our DFT code, with a search for lower electronic states, 3 runs (84 to 87 atoms): 73 to 679 s each on 16 vCPUs (AMD EPYC, Intel Xeon).", "r²SCAN+rVV10 single point on a slab in our DFT code, with a search for lower electronic states, 2 runs (84 to 87 atoms): 220 to 362 s each on 16 vCPUs (AMD EPYC, Intel Xeon).", "optB88-vdW single point on a slab in our DFT code, with a search for lower electronic states, 2 runs (84 to 87 atoms): 70 to 94 s each on 16 vCPUs (AMD EPYC).", "RPBE single point on a slab in our DFT code, with a search for lower electronic states, 2 runs (84 to 87 atoms): 80 to 132 s each on 16 vCPUs (AMD EPYC, Intel Xeon).", "searches for saddles and their ends with a learned potential, and not DFT (87 atoms): 26 s on one shared H100.", "rev-vdW-DF2 force constants of an adsorbate by finite differences in our DFT code (87 atoms): 702 s on 16 vCPUs (AMD EPYC)."]}